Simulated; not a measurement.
{"formula": "BaSr2PtO6", "space_group": "P2_1/c", "property": "magnetic ground state among collinear orders", "method": {"name": "r²SCAN", "program": "dft", "known_error": "On oxides and halides that come out as metals without a U in our tests, it told rightly whether a magnet has a net moment or is an antiferromagnet in 25 of 44, and gave moments to 32 of 38 that have no magnetic order. Its competing phases and elements may have used any of our builds. Put on one zero, their energies agreed within 0.13 meV per atom in nine of ten, but about one magnetic run in fifty ended in another state."}, "notes": ["The moments are spins alone, and a site's is that within a sphere whose radius is about 0.4 of its atom's shortest bond.", "A label such as O1 counts that element's sites, in the structure's order.", "The values with spin–orbit coupling rest on a further run, with no atom moved and the spins started along c. All the others leave it out.", "Without a U, r²SCAN can turn an insulating oxide or halide with moments into a metal.", "The magnetic orders were compared without spin–orbit coupling, which is strong on Pt, and can change which is lowest.", "r²SCAN can give a metal moments that are too large, or that the real one lacks, and can choose the wrong order."], "caution": "Some of these results are doubtful; see the notes after them.", "structure": {"cell": {"a": 5.852, "b": 6.317, "c": 10.254, "beta": 124.08}, "sites": [["Ba", "2a", 0, 0, 0], ["Sr", "4e", 0.2206, 0.0502, 0.7352], ["Pt", "2d", 0.5, 0, 0.5], ["O", "4e", 0.1855, 0.1632, 0.4631], ["O", "4e", 0.2622, 0.7488, 0.414], ["O", "4e", 0.4046, 0.0779, 0.2895]], "relaxed_in": "r²SCAN", "starting_structure": "a calculated one from the Alexandria database"}, "values": {"magnetic_order": "ferromagnetic", "kind_of_order_is_decided_in_this_method": true, "net_moment_μB_per_formula_unit": 2.0, "magnetisation_T": 0.15, "site_moments_μB": {"Pt": 0.63, "O1": 0.17, "O2": 0.19, "O3": 0.15}, "spin_polarisation_at_fermi_level_percent": -100, "whole_band_gap_of_the_insulating_spin_eV": 3.29, "with_spin_orbit": {"sizes_of_spin_moments_μB": {"Pt": 0.5, "O": 0.13}, "net_spin_moment_μB_per_formula_unit": 1.57}, "without_it_on_the_same_k_points": {"sizes_of_spin_moments_μB": {"Pt": 0.63, "O": 0.17}, "net_spin_moment_μB_per_formula_unit": 2.0}, "list_of_orders": [{"order": "parallel spins", "energy_meV_per_magnetic_atom": 0}, {"order": "spins opposed in none of the Pt–Pt pairs at 5.85 Å, 1/4 at 6.02 Å and half at 6.32 Å", "energy_meV_per_magnetic_atom": 17.8}, {"order": "spins opposed in none of the Pt–Pt pairs at 5.85 Å, half at 6.02 Å and none at 6.32 Å", "energy_meV_per_magnetic_atom": 25}, {"order": "spins opposed in none of the Pt–Pt pairs at 5.85 Å, half at 6.02 Å and all at 6.32 Å", "energy_meV_per_magnetic_atom": 33}, {"order": "spins opposed in all of the Pt–Pt pairs at 5.85 Å, all at 6.02 Å and none at 6.32 Å", "energy_meV_per_magnetic_atom": 33}]}, "ground_state": {"method": "r²SCAN", "program": "dft", "energy_above_hull_meV_per_atom": 110}, "notes_on_the_results": {"notes": ["By their coarse meshes of k-points, the list's energies can be several meV off.", "The polarisation is averaged over about 0.1 eV, and is negative since it favours the minority spin.", "This is the lowest state found from ten collinear starts. The list's distances and energies, per Pt, are from rougher runs with fewer k-points, on the structure relaxed from parallel spins. With the two compared states relaxed and with the full k-points, the best other state of short period (spins opposed in all of the pairs at 5.85 Å, all at 6.02 Å and none at 6.32 Å) lies 22 meV per Pt higher. An order that turns over less often, as with two layers up and two down, or unevenly, as with one spin in four, lies closer to parallel spins, at +15.9 meV per Pt with the full k-points, but isn't counted as the best other state. At least one more order whose period is longer than the shortest in its direction lies closer too, and isn't counted either. The list leaves out further states, from +39 up.", "It is a half-metal, with its gap in the majority spin.", "Spin–orbit coupling takes the ground state's density of states at the Fermi level from 0.46 to 0.23 per eV per atom.", "By the formula's charges, its Pt has four 5d electrons, and in an octahedron spin–orbit coupling usually leaves such an ion with no moment (J = 0). So the real crystal may well have no moments on Pt, and no order of them. In our tests K₂OsBr₆ and Ba₂YIrO₆ kept their moments even with the coupling, though both are really non-magnetic (Warzanowski et al., doi:10.1103/PhysRevB.108.125120, 2023; and Hammerath et al., arXiv:1707.06027, 2017)."]}}